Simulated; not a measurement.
{"formula": "Sr3Ti2O7", "space_group": "I4/mmm", "property": "self-trapping of a carrier as a small polaron", "of": {"carrier": "electron"}, "method": {"name": "r²SCAN supercell at one k-point, searched from several distortions in PBEsol, with the carrier's self-interaction avoided by taking its energy from an orbital of the distorted, neutral cell and its forces from a run with a twentieth of it", "program": "VASP 6.6.1, with our DFT code for the permittivities", "known_error": "In 34 cases in oxides and halides, of which only three were free holes, it agreed with measurement on whether a carrier traps itself."}, "notes": ["A starting distortion around a single atom was calculated for Ti, and for no other element.", "Only a few of the crystal's bonds and sites were distorted, so a trap elsewhere isn't ruled out.", "The remaining notes are on the crystal's structure and ground state.", "The gap in r²SCAN is typically 20 to 30% too narrow, by our tests."], "values": {"trapping_energy_eV": 0.0}, "structure": {"cell": {"a": 3.902, "c": 20.343}, "sites": [["Sr", "2a", 0, 0, 0], ["Sr", "4e", 0, 0, 0.1843], ["Ti", "4e", 0, 0, 0.4024], ["O", "2b", 0, 0, 0.5], ["O", "4e", 0, 0, 0.3064], ["O", "8g", 0, 0.5, 0.0961]], "relaxed_in": "r²SCAN", "starting_structure": "a measured one from the Crystallography Open Database"}, "ground_state": {"method": "r²SCAN", "program": "our DFT code", "energy_above_hull_meV_per_atom": 0, "magnetic_order": "none"}, "notes_on_the_results": {"notes": ["The supercell has 108 atoms, and its images lie 11.7 Å apart. In that cell, at one mean-value k-point, away from Γ, VASP relaxed two starting distortions with PBEsol, in which none bound the electron, and then the likeliest of them with r²SCAN. In r²SCAN, at that k-point, the undistorted cell's lowest empty orbital is 95% on Ti, counting only what lies within spheres about the atoms, which would miss much of it if it is s-like.", "No self-trapped electron was found. From the likeliest starting structure it spread too far to count as localised in both functionals, even when the forces that it exerts on the atoms were artificially increased. So the trapping energy is given as 0. A large polaron, wider than the cell, isn't ruled out."]}, "run_times": {"this_property": ["Our DFT code, r²SCAN single point (12 atoms, 64 k-points): 7 s on 4 vCPUs (AMD EPYC).", "Our DFT code, r²SCAN DFPT Γ-point phonons, permittivity and Born charges with their ground state (12 atoms, 100 k-points, further k-points of its own for the field's response): 16 s on 16 vCPUs (AMD EPYC).", "pydefect, finite-size charge corrections, 3 runs: 3 to 4 s each on 4 vCPUs, summing to 11 s."]}}